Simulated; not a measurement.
{"formula": "Tl3LaNp2S6", "space_group": "C2/m", "property": "magnetic ground state among collinear orders", "method": {"name": "r²SCAN+rVV10", "program": "dft", "known_error": "On compounds of Ce, Yb and the actinides in our tests, it told rightly whether a magnet has a net moment or is an antiferromagnet in 29 of 41, and gave moments to 30 of 43 that have no magnetic order."}, "notes": ["The moments are spins alone, and a site's is that within a sphere whose radius is about 0.4 of its atom's shortest bond.", "A label such as S2 counts that element's sites, in the structure's order.", "The values with spin–orbit coupling rest on a further run, with no atom moved and the spins started along c. All the others leave it out. A small change in an actinide's spin doesn't show that the coupling matters little.", "A partly filled 5f shell has several states in r²SCAN, and a calculation can end in one that is up to 0.1 eV per atom above the lowest, with another gap and another ranking of the magnetic orders.", "The moments on neptunium are the spins alone, without the orbital moment, which opposes the spin and is usually as large or larger. The real moments on neptunium, and their order, may be quite different, or they may vanish.", "r²SCAN puts the filled 5f levels of neptunium too high and the empty ones too low, so the real gap may be much wider than r²SCAN's.", "With spin–orbit coupling a gap in r²SCAN+rVV10 is usually too narrow, so it needn't be nearer the real one than the gap without."], "caution": "Some of these results are doubtful; see the notes after them.", "values": {"magnetic_order": "antiferromagnetic", "kind_of_order_is_decided_in_this_method": true, "net_moment_μB_per_formula_unit": 0.0, "site_moments_μB": {"Np": [3.6, -3.6], "S2": [0.03, -0.03, 0.0]}, "with_spin_orbit": {"sizes_of_spin_moments_μB": {"Np": 3.44}}, "without_it_on_the_same_k_points": {"sizes_of_spin_moments_μB": {"Np": 3.6}}, "list_of_orders": [{"order": "the ground state's order (spins opposed in 1/3 of the Np–Np pairs at 4.16 Å and all at 7.76 Å)", "energy_meV_per_magnetic_atom": -4.0}, {"order": "spins opposed in 1/3 of the Np–Np pairs at 4.16 Å and none at 7.76 Å", "energy_meV_per_magnetic_atom": -3.6}, {"order": "spins opposed in none of the Np–Np pairs at 4.16 Å and all at 7.76 Å", "energy_meV_per_magnetic_atom": -0.2}, {"order": "parallel spins", "energy_meV_per_magnetic_atom": 0}, {"order": "spins opposed in all of the Np–Np pairs at 4.16 Å and all at 7.76 Å", "energy_meV_per_magnetic_atom": 0.5}]}, "structure": {"cell": {"a": 7.211, "b": 12.481, "c": 7.755, "beta": 108.03}, "sites": [["Tl", "2a", 0, 0, 0], ["Tl", "4g", 0, 0.3341, 0], ["La", "2d", 0, 0.5, 0.5], ["Np", "4h", 0, 0.1667, 0.5], ["S", "4i", 0.2268, 0, 0.7032], ["S", "8j", 0.2391, 0.3294, 0.7054]], "relaxed_in": "r²SCAN+rVV10", "starting_structure": "a calculated one from the Alexandria database"}, "ground_state": {"method": "r²SCAN+rVV10", "program": "dft", "energy_above_hull_meV_per_atom": 13}, "notes_on_the_results": {"notes": ["By their coarse meshes of k-points, the list's energies can be several meV off.", "Spins are opposed in 1/3 of the Np–Np pairs at 4.16 Å. The spins form (1 1 −1) layers 1.8 to 3.6 Å apart, two up and two down.", "This is the lowest state found from 12 collinear starts. The list's distances and energies, per Np, are from rougher runs with fewer k-points, on the structure relaxed from parallel spins. With the two compared states relaxed and with the full k-points, this state lies 2.5 meV per Np below parallel spins. The list leaves out further states, from +16.0 up."]}}